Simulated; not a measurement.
{"formula": "Si2Se", "space_group": "Cmcm", "property": "shifts of the vibrations at Γ with pressure", "method": {"name": "harmonic modes at Γ, from force constants by displacements in r²SCAN+rVV10, in cells with 2% less and more volume, with the shape and atoms relaxed", "program": "The DFT code, with our own scripts for the modes and their slopes", "known_error": "In our only test on a metal, Sb, the slope was nearly twice the measured one, while in 14 insulators without moments, half of 62 measured slopes, all under 10 cm⁻¹ per GPa, were met within 0.4."}, "notes": ["A Grüneisen parameter is −d ln ν/d ln V, and a slope is that times the frequency over the bulk modulus, both at zero pressure and 0 K.", "In our tests, two codes' Grüneisen parameters differed by up to 0.15 for lines above 170 cm⁻¹, and mostly by up to 0.4 for those from 90 to 150, and none under 90 was compared. For a line near 90 cm⁻¹ that pressure softens fast, they were −5.9 and −4.4.", "In our tests on 20 non-magnetic metals in r²SCAN, 1.5 times the k-points along each axis changed the highest line's Grüneisen parameter by 3% or less in 18, and by 10 and 14% in the other two.", "The k-points can move a metal's low modes far: in our tests a denser mesh raised one by half in one metal, and made a large imaginary one real in another."], "caution": "Some of these results are doubtful; see the notes after them.", "structure": {"cell": {"a": 3.909, "b": 19.45, "c": 3.606}, "sites": [["Si", "4c", 0, 0.0371, 0.25], ["Si", "4c", 0, 0.6048, 0.25], ["Se", "4c", 0, 0.3201, 0.25]], "relaxed_in": "r²SCAN+rVV10", "starting_structure": "a calculated one from the Alexandria database"}, "values": {"highest_mode_slope_cm-1_per_GPa": 5.1, "highest_mode_gruneisen_parameter": 0.32, "least_gruneisen_parameter_of_modes_from_50_cm-1": -1.5, "modes": [{"frequency_cm-1": 61, "symmetry": "B1g", "allowed_in": "Raman", "gruneisen_parameter": 0.8, "slope_cm-1_per_GPa": 1.5, "kinetic_energy_and_motion": "Se 99%"}, {"frequency_cm-1": 80, "symmetry": "B3u", "allowed_in": "infrared", "gruneisen_parameter": -1.0, "slope_cm-1_per_GPa": -2.5, "kinetic_energy_and_motion": "Si 59%, Se 41%"}, {"frequency_cm-1": 85, "symmetry": "B1g", "allowed_in": "Raman", "gruneisen_parameter": -1.5, "slope_cm-1_per_GPa": -3.8, "kinetic_energy_and_motion": "Si 99%"}, {"frequency_cm-1": 92, "symmetry": "B3g", "allowed_in": "Raman", "gruneisen_parameter": 1.1, "slope_cm-1_per_GPa": 3.1, "kinetic_energy_and_motion": "Se 77%, Si 23%"}, {"frequency_cm-1": 126, "symmetry": "Ag", "allowed_in": "Raman", "gruneisen_parameter": 1.4, "slope_cm-1_per_GPa": 5.3, "kinetic_energy_and_motion": "Se 84%, Si 16%"}, {"frequency_cm-1": 154, "symmetry": "B1u", "allowed_in": "infrared", "gruneisen_parameter": -0.3, "slope_cm-1_per_GPa": -1.4, "kinetic_energy_and_motion": "Si 82%, Se 18%"}, {"frequency_cm-1": 264, "symmetry": "B2u", "allowed_in": "infrared", "gruneisen_parameter": 0.31, "slope_cm-1_per_GPa": 2.5, "kinetic_energy_and_motion": "Si 66%, Se 34%"}, {"frequency_cm-1": 345, "symmetry": "B1u", "allowed_in": "infrared", "gruneisen_parameter": 0.42, "slope_cm-1_per_GPa": 4.4, "kinetic_energy_and_motion": "Si 76%, Se 24%; stretches Si–Se"}, {"frequency_cm-1": 349, "symmetry": "B3g", "allowed_in": "Raman", "gruneisen_parameter": 0.48, "slope_cm-1_per_GPa": 5.0, "kinetic_energy_and_motion": "Si 77%, Se 23%; stretches Si–Se"}, {"frequency_cm-1": 426, "symmetry": "Ag", "allowed_in": "Raman", "gruneisen_parameter": 0.2, "slope_cm-1_per_GPa": 2.5, "kinetic_energy_and_motion": "Si 86%; stretches Si–Se"}, {"frequency_cm-1": 468, "symmetry": "B3u", "allowed_in": "infrared", "gruneisen_parameter": 0.57, "slope_cm-1_per_GPa": 8.1, "kinetic_energy_and_motion": "Si 100%; stretches Si–Si"}, {"frequency_cm-1": 489, "symmetry": "B2u", "allowed_in": "infrared", "gruneisen_parameter": 0.27, "slope_cm-1_per_GPa": 4.0, "kinetic_energy_and_motion": "Si 92%; stretches Si–Se and Si–Si"}, {"frequency_cm-1": 504, "symmetry": "B3g", "allowed_in": "Raman", "gruneisen_parameter": 0.3, "slope_cm-1_per_GPa": 4.6, "kinetic_energy_and_motion": "Si 100%; stretches Si–Si"}, {"frequency_cm-1": 521, "symmetry": "B1g", "allowed_in": "Raman", "gruneisen_parameter": 0.44, "slope_cm-1_per_GPa": 6.9, "kinetic_energy_and_motion": "Si 100%; stretches Si–Si"}, {"frequency_cm-1": 530, "symmetry": "Ag", "allowed_in": "Raman", "gruneisen_parameter": 0.32, "slope_cm-1_per_GPa": 5.1, "kinetic_energy_and_motion": "Si 98%; stretches Si–Si"}], "bulk_modulus_GPa": 33, "percent_change_of_axes_for_1_percent_of_volume": {"a": 0.17, "b": 0.75, "c": 0.08}}, "ground_state": {"method": "r²SCAN+rVV10", "program": "dft", "energy_above_hull_meV_per_atom": 53, "magnetic_order": "none"}, "notes_on_the_results": {"notes": ["If it's really a metal, free electrons largely hide the infrared lines.", "A separate calculation of its harmonic spectrum, by frozen waves, found no imaginary mode at its own wavevectors.", "The remaining notes are on the crystal's structure and ground state.", "The ground state's bands, in r²SCAN+rVV10, touch or overlap only slightly, and that functional can close a real gap."]}, "run_times": {"this_property": ["r²SCAN+rVV10 relaxation in a fixed cell, 6 runs (6 atoms, 640 k-points): from 6 s (1 step) to 14 s (4 steps) on 16 vCPUs, summing to 58 s.", "r²SCAN+rVV10 finite-difference Γ-point phonons with their ground state, 3 runs (6 atoms, 640 k-points): 1.8 to 2.1 min each on 16 vCPUs (Intel Xeon), summing to 5.9 min.", "Together these used 1.8 vCPU-hours."]}}